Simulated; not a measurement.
{"material": "amorphous La₅₀Zr₅₀ oxynitride with 25% N", "nominal_atomic_percent": {"La": 19.57, "N": 15.22, "O": 45.65, "Zr": 19.57}, "how_its_cells_were_made": "The learned potential PET-MAD-S 1.6 cooled 6 melts of about 99 atoms (starting temperature 4000 to 4300 K) at 88 to 94 K/ps, with its pressure corrected to DFT's, to 45% of their starting temperature, and then to 300 K in a few ps. VASP, in r²SCAN+rVV10 without spin, then relaxed each glass's atoms and volume at 0 K. Springs kept the hot anions from pairing. So fast a quench leaves more disorder than a real glass has, and the composition may really crystallise or unmix.", "cell": "Number 2 of 6. One cell's values scatter about the glass's.", "atoms_in_the_cell": {"La": 19, "N": 15, "O": 46, "Zr": 20}, "structure": {"method": "A learned potential's quench, last relaxed in r²SCAN+rVV10 by our DFT code.", "cubic_cell_side_angstrom": 11.521, "positions_angstrom": {"La": [[8.82, 3.15, 6.93], [2.63, 8.89, 10.73], [11.5, 10.66, 1.04], [3.14, 0.87, 10.93], [6.0, 7.65, 10.26], [8.64, 10.84, 7.03], [0.05, 8.69, 5.48], [11.25, 6.48, 0.11], [2.73, 9.42, 2.82], [2.88, 4.46, 10.5], [4.48, 1.53, 6.78], [7.55, 7.21, 6.68], [6.02, 11.09, 1.15], [9.47, 11.22, 3.8], [3.57, 6.84, 5.55], [10.93, 2.87, 9.86], [9.01, 2.7, 1.51], [0.72, 3.14, 1.76], [1.01, 0.94, 4.84]], "N": [[7.08, 0.2, 10.54], [1.51, 5.56, 6.43], [7.01, 3.64, 2.76], [8.83, 7.09, 10.64], [7.56, 9.42, 8.82], [1.85, 4.44, 3.5], [6.79, 6.0, 8.77], [2.34, 11.44, 6.77], [9.74, 9.68, 11.09], [1.79, 8.35, 7.1], [6.11, 6.02, 0.56], [7.6, 3.42, 11.22], [4.63, 5.96, 3.48], [0.6, 1.88, 8.05], [6.53, 2.9, 7.93]], "O": [[10.5, 4.18, 0.26], [6.81, 8.75, 0.84], [7.74, 0.78, 2.48], [11.41, 3.35, 5.78], [1.65, 10.83, 9.74], [5.65, 8.14, 5.98], [11.46, 7.51, 9.44], [8.12, 5.06, 5.35], [5.37, 0.37, 4.21], [3.5, 3.61, 8.02], [3.75, 7.63, 1.32], [5.36, 9.3, 2.96], [10.35, 10.53, 8.7], [5.1, 3.92, 10.2], [10.53, 6.63, 4.72], [1.98, 7.26, 3.71], [9.63, 8.37, 7.11], [1.56, 2.56, 11.18], [9.63, 9.67, 2.26], [10.19, 1.08, 11.4], [0.69, 10.27, 3.69], [5.24, 1.8, 0.35], [4.77, 0.92, 9.11], [4.36, 9.07, 8.73], [10.86, 11.06, 6.04], [7.77, 9.87, 5.05], [9.01, 1.36, 8.61], [5.26, 3.07, 4.75], [2.89, 6.66, 9.54], [4.77, 10.18, 10.93], [8.14, 1.44, 5.31], [10.35, 4.29, 3.18], [10.86, 1.26, 2.74], [0.93, 8.5, 0.77], [2.38, 1.66, 2.95], [1.64, 5.37, 0.79], [5.44, 10.84, 6.91], [9.68, 6.86, 1.86], [2.65, 2.59, 5.57], [3.86, 3.98, 1.69], [7.24, 6.69, 3.46], [9.44, 4.46, 8.78], [3.61, 9.39, 5.05], [2.5, 10.82, 0.95], [5.4, 5.4, 6.23], [1.0, 4.63, 9.0]], "Zr": [[0.37, 5.01, 4.8], [5.43, 4.51, 8.13], [1.58, 3.53, 7.24], [0.67, 11.42, 8.05], [6.41, 2.11, 10.03], [1.33, 6.66, 8.27], [2.82, 5.99, 2.33], [6.23, 4.95, 4.35], [3.41, 3.14, 3.65], [5.76, 10.58, 9.1], [8.78, 8.44, 0.88], [9.07, 11.48, 10.19], [8.15, 5.18, 10.11], [9.61, 8.54, 9.26], [5.72, 7.32, 2.15], [6.75, 1.79, 3.94], [3.32, 9.72, 7.03], [9.17, 5.85, 3.51], [5.75, 9.88, 4.9], [5.86, 4.03, 0.92]]}}, "density": {"method": "The volume that VASP's r²SCAN+rVV10 gave after the learned potential's quench.", "known_error": "It was 4% from the measured density (root mean square) in 45 oxide glasses and dense films.", "g_per_cm3": 5.87}, "thermal_conductivity": {"method": "Calculated by the harmonic theory of Allen and Feldman, in r²SCAN+rVV10 without spin, by our plane-wave PAW DFT code. That relaxed the cell's atoms again at its volume, to 0.003 eV/Å, and found its force constants by perturbation theory, at 500 eV and Γ. They were interpolated to 4×4×4 wavevectors, with the long-ranged forces of the Born charges. A mode's diffusivity sums its couplings to the others by the heat flux, and we gave that sum's delta function a Gaussian's standard deviation of 0.93 meV, which is four spacings of the lower half of the modes. The modes have Bose–Einstein statistics, and the structure is frozen at every temperature. Anharmonicity, the long free paths of sound waves, any electrons' heat and a film's interfaces are left out.", "known_error": "It usually reads low, and it failed its check on films. For about 55 bulk oxide glasses at room temperature, it gave a median 0.8 of the measured value, and 0.65 to 1.1 for eight in ten. About a quarter of those were measured as diffusivities, which we multiplied by our own heat capacities. For 19 oxide and nitride films the median was 0.8 too, but that range was 0.5 to 1.6, and it predicted the changes between one laboratory's films no better than assuming none. In–Zn and In–Ga–Zn oxides read 0.45 to 0.75, and no oxide of Hf or Zr could be checked. Other temperatures are nearly unchecked, and the cold values can be much lower still, as Si₃N₄'s was at 100 K.", "at_300_k_w_per_m_k": 0.831, "along_x_y_and_z_at_300_k_w_per_m_k": [0.815, 0.842, 0.836], "by_temperature_w_per_m_k": {"100 K": 0.447, "150 K": 0.604, "200 K": 0.71, "250 K": 0.782, "300 K": 0.831, "400 K": 0.889, "500 K": 0.921, "600 K": 0.939}}, "dielectric_response": {"method": "Perturbation theory in r²SCAN+rVV10 by our DFT code, on a shifted 2×2×2 mesh, with the ions' part from the harmonic modes at Γ. One soft mode can dominate that part in a cell.", "known_error": "These weren't themselves checked against measurements. In 356 oxide cells both constants were a median 2% above those of a method in VASP, whose static constant erred by about 25% against measured oxides. That one was 1.6 to 1.8 times too high for five of nine films with much La or Zr, and only 0.4 to 0.6 of the four highest measured constants, those of Nb₂O₅, SrTa₂O₆, LaLuO₃ and a bismuth borate.", "electronic_dielectric_constant": 5.13, "static_dielectric_constant": 28.6, "mean_born_charges_e": {"La": 4.24, "N": -3.33, "O": -2.72, "Zr": 4.73}}, "run_times": ["r²SCAN+rVV10 relaxation, perturbation theory with a field and Allen–Feldman sums in our DFT code (100 atoms): 776 s on 16 vCPUs (AMD EPYC)."]}